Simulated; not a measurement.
{"formula": "Ag2In2Se3S", "space_group": "C2", "property": "Seebeck coefficient against doping and temperature", "of": {"carriers": "holes"}, "method": {"name": "Boltzmann equation at a constant relaxation time, on HSE06's bands with spin–orbit coupling, as our own script fitted them to its levels and r²SCAN's", "program": "The DFT code and BoltzTraP2 26.3.1", "known_error": "In our tests on 16 doped crystals with gaps under 1 eV in r²SCAN, it missed 66 measured coefficients by 20 μV/K in the median, and nine in ten by under 70."}, "notes": ["BoltzTraP2 interpolated the bands from 289 k-points that symmetry leaves distinct, and misses further points near the edges by about 1 meV.", "Each mass is that of one parabolic band with as many holes and the same conductivity or Seebeck coefficient.", "The values without an axis are for grains of all orientations side by side. In so low a symmetry the axes are the conductivity's principal ones, which are found anew at each doping and temperature.", "While one sign of carrier conducts, the coefficient depends on how the relaxation time changes with energy, and not on its length. The second set of values has scattering in proportion to the density of states, which in doped crystals missed measurements by more, nearly always falling short, and sometimes had the wrong sign.", "Doping only moves the Fermi level in the static crystal's bands, which is crude at 10²¹ per cm³. Phonon drag and polarons are left out, and whether the crystal can be so doped or so heated isn't calculated.", "The remaining notes are on the crystal's structure and ground state.", "r²SCAN+rVV10 puts Cu's and Ag's filled d levels too high, so such a compound's gap is typically 0.6 to 1.1 eV too narrow, and can close."], "caution": "Some of these results are doubtful; see the notes after them.", "values": {"net_doping_per_cm3": [1e+18, 1e+19, 1e+20, 1e+21], "seebeck_coefficient_microvolt_per_K": {"300 K": [438, 253, 124, 54], "600 K": [594, 399, 226, 103], "900 K": [678, 485, 297, 142]}, "seebeck_coefficient_with_scattering_by_density_of_states_microvolt_per_K": {"300 K": [338, 153, 39, 10], "600 K": [468, 274, 109, 24], "900 K": [478, 356, 173, 47]}, "seebeck_coefficient_by_axis_microvolt_per_K": {"best conducting": {"300 K": [420, 235, 112, 49], "600 K": [574, 380, 210, 95], "900 K": [662, 469, 282, 133]}, "second": {"300 K": [464, 277, 135, 58], "600 K": [611, 415, 236, 107], "900 K": [689, 495, 305, 144]}, "third": {"300 K": [460, 273, 139, 56], "600 K": [614, 419, 244, 110], "900 K": [694, 502, 312, 150]}}, "conductivity_over_relaxation_time_1e18_per_ohm_m_s": {"300 K": [0.047, 0.44, 3.4, 25], "600 K": [0.034, 0.33, 3.0, 23], "900 K": [0.027, 0.27, 2.6, 21]}, "conductivity_over_relaxation_time_by_axis_1e18_per_ohm_m_s": {"best conducting": {"300 K": [0.08, 0.74, 5.1, 31], "600 K": [0.049, 0.48, 4.2, 29], "900 K": [0.036, 0.36, 3.4, 25]}, "second": {"300 K": [0.034, 0.34, 3.1, 25], "600 K": [0.029, 0.29, 2.8, 23], "900 K": [0.025, 0.25, 2.4, 20]}, "third": {"300 K": [0.026, 0.25, 2.1, 20], "600 K": [0.022, 0.22, 2.1, 19], "900 K": [0.02, 0.2, 1.9, 17]}}, "undoped_seebeck_coefficient_microvolt_per_K": {"600 K": -703, "900 K": -486}, "undoped_seebeck_coefficient_with_scattering_by_density_of_states_microvolt_per_K": {"600 K": -972, "900 K": -646}, "undoped_seebeck_coefficient_by_axis_microvolt_per_K": {"best conducting": {"600 K": -606, "900 K": -443}, "second": {"600 K": -735, "900 K": -494}, "third": {"600 K": -795, "900 K": -529}}, "undoped_conductivity_over_relaxation_time_1e18_per_ohm_m_s": {"600 K": 4.4e-05, "900 K": 0.0038}, "undoped_conductivity_over_relaxation_time_by_axis_1e18_per_ohm_m_s": {"best conducting": {"600 K": 5.1e-05, "900 K": 0.0043}, "second": {"600 K": 4.2e-05, "900 K": 0.0037}, "third": {"600 K": 3.9e-05, "900 K": 0.0035}}, "undoped_carriers_of_each_sign_per_cm3": {"600 K": 200000000000000.0, "900 K": 1.9e+16}, "fermi_level_below_the_valence_band_top_eV": {"300 K": [-0.06, 0.0, 0.09, 0.27], "600 K": [-0.21, -0.09, 0.05, 0.25], "900 K": [-0.39, -0.21, -0.02, 0.21]}, "conductivity_mass_in_electron_masses": {"300 K": [0.6, 0.64, 0.82, 1.1], "600 K": [0.84, 0.85, 0.93, 1.2], "900 K": [1.0, 1.1, 1.1, 1.4]}, "seebeck_mass_in_electron_masses": {"300 K": [0.65, 0.7, 1.0, 1.8], "600 K": [1.1, 1.1, 1.3, 1.9], "900 K": [1.4, 1.5, 1.5, 1.9]}, "highest_power_factor_over_relaxation_time_1e10_W_per_m_K2_s": {"300 K": 7.6, "600 K": 25, "900 K": 42}, "doping_at_that_power_factor_per_cm3": {"300 K": 6e+20, "600 K": 1e+21, "900 K": 1e+21}, "seebeck_coefficient_at_that_power_factor_microvolt_per_K": {"300 K": 68, "600 K": 105, "900 K": 142}, "with_a_coefficient_of_at_least_100_microvolt_per_K": {"highest_power_factor_over_relaxation_time_1e10_W_per_m_K2_s": {"300 K": 6.4}, "doping_at_that_power_factor_per_cm3": {"300 K": 2e+20}, "seebeck_coefficient_at_that_power_factor_microvolt_per_K": {"300 K": 100}}, "gap_of_these_bands_eV": 1.15}, "structure": {"cell": {"a": 13.032, "b": 6.131, "c": 5.966, "beta": 117.44}, "sites": [["Ag", "4c", 0.1118, 0, 0.8065], ["In", "4c", 0.1266, 0.5084, 0.3721], ["Se", "2a", 0, 0.7637, 0], ["Se", "4c", 0.2403, 0.2386, 0.2365], ["S", "2b", 0, 0.292, 0.5]], "relaxed_in": "r²SCAN+rVV10", "starting_structure": "a calculated one, made by putting other elements into a structure from the Materials Project or the Crystallography Open Database and relaxing it with the learned potential PET-OMat"}, "ground_state": {"method": "r²SCAN+rVV10", "program": "dft", "energy_above_hull_meV_per_atom": 2, "magnetic_order": "none"}, "notes_on_the_results": {"notes": ["The bands are r²SCAN's, corrected by a fit to HSE06's own levels at 39 k-points. Near the edges the fit misses a point that is left out of it by about 3 meV, on average.", "The bands have a gap of 1.15 eV, against a gap of 0.62 eV in r²SCAN with spin–orbit coupling.", "Within 0.3 eV of their top, the valence bands have maxima at Γ (one valley) and at Γ (one valley, 0.14 eV lower).", "The undoped values hang on the gap, and the coefficient above all on the assumption that electrons and holes have the same relaxation time. At 600 and 900 K they hold only for a perfect crystal, since a real one's defects can outnumber so few carriers. At 600 K the coefficient can be tens of μV/K off, since the sums count no state over 18 kT from the Fermi level. At 300 K the gap is too wide for the sums to give them.", "The highest power factor is sought among the dopings of 10¹⁷ to 10²¹ per cm³ that give the coefficient the carriers' own sign, and leave the Fermi level within 0.5 eV of the gap. At 900 K it is still rising at one of those limits. At 300 K its coefficient is under 100 μV/K in size, so the carriers' own conduction of heat would leave a poor thermoelectric."]}, "run_times": {"this_property": ["r²SCAN single point, 2 runs (8 atoms): 6 s (50 k-points) and 24 s (200 k-points) on 4 vCPUs (AMD EPYC).", "r²SCAN single point with band energies (8 atoms, 135 k-points, bands at 179 k-points): 15 s on 16 vCPUs (AMD EPYC).", "r²SCAN single point with band energies (8 atoms, 135 k-points, bands at 5 k-points): 18 s on 4 vCPUs (AMD EPYC).", "r²SCAN+SOC single point with band energies, 6 runs (8 atoms, 96 k-points): from 19 s (bands at 7 k-points) to 52 s (bands at 119 k-points) on 16 vCPUs (AMD EPYC), summing to 3.3 min.", "Gaussian-process model of a hybrid's correction to the bands, 3 runs: 2 s each on 4 vCPUs (AMD EPYC), summing to 6 s.", "HSE06+SOC single point with band energies, 2 runs (8 atoms, 16 k-points, light settings): 3.2 min (bands at 14 k-points) and 3.4 min (bands at 18 k-points) on 16 vCPUs (AMD EPYC).", "BoltzTraP2, band interpolation and Boltzmann transport (8 atoms, 10 bands, 289 irreducible k-points): 16 s on 4 vCPUs (AMD EPYC).", "BoltzTraP2, band interpolation and search for valleys (8 atoms, 10 bands, 289 irreducible k-points): 14 s on 4 vCPUs (AMD EPYC).", "Together these used 2.8 vCPU-hours."]}}